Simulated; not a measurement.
{"formula": "SiBCNH3Cl5", "space_group": "P2_1/m", "property": "Bader charges", "method": {"name": "r²SCAN+rVV10, with Bader's analysis of the density", "program": "our DFT code", "known_error": "In our tests on over 100 crystals, our DFT code's and VASP's mean charges of an element differed by 0.01 e in the median, and by about 0.3 e at most, in perchlorates, where our DFT code's match a calculation with all the electrons."}, "notes": ["A Bader charge is not an oxidation state: in a salt it's usually smaller, and in an alloy it also counts how the atoms share the space.", "Our own script averages the atoms' charges, and gives any maximum of the density on a bond between two like atoms of a non-metal or metalloid to those atoms.", "The remaining notes are on the crystal's structure and ground state.", "In a crystal of molecules, the gap in r²SCAN+rVV10 was typically 35 to 45% narrower than by G₀W₀ in our tests."], "structure": {"cell": {"a": 7.065, "b": 6.736, "c": 8.899, "beta": 94.73}, "sites": [["Si", "2e", 0.2201, 0.25, 0.1524], ["B", "2e", 0.0976, 0.25, 0.4361], ["C", "2e", 0.8428, 0.25, 0.2276], ["N", "2e", 0.048, 0.25, 0.2794], ["H", "2e", 0.8229, 0.25, 0.1052], ["H", "4f", 0.2248, 0.6183, 0.7301], ["Cl", "2e", 0.0999, 0.25, 0.9364], ["Cl", "2e", 0.3352, 0.25, 0.514], ["Cl", "2e", 0.919, 0.25, 0.5643], ["Cl", "4f", 0.3865, 0.0044, 0.1755]], "relaxed_in": "r²SCAN+rVV10", "starting_structure": "a measured one from the Crystallography Open Database"}, "values": {"mean_charges_e": {"Si": 3.06, "B": 2.17, "C": 0.29, "N": -1.96, "H": 0.06, "Cl": -0.75}, "mean_basin_volumes_Å3": {"Si": 4.0, "B": 2.5, "C": 9.1, "N": 15.2, "H": 6.5, "Cl": 32.1}}, "ground_state": {"method": "r²SCAN+rVV10", "program": "our DFT code", "energy_above_hull_meV_per_atom": 112, "magnetic_order": "none"}, "run_times": {"this_property": ["Our DFT code, r²SCAN+rVV10 single point with Bader charges (24 atoms, 96 k-points): 19 s on 16 vCPUs (AMD EPYC)."]}}